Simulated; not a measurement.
{"formula": "Cr2IrPt", "space_group": "Pmm2", "property": "orbital make-up of the electronic states", "method": {"name": "r²SCAN, with Löwdin's projections of the states", "program": "our DFT code", "known_error": "In our tests on 61 crystals, our DFT code and VASP agreed within 0.05 eV on a centre and 1 point on a share nine times in ten, but another choice of orbitals often changes a share by 10 to 60% of itself, and typically moves a centre by 0.1 eV, or by 0.3 for an early metal's d and 0.7 for a metal's p."}, "notes": ["Our DFT code projects the states on free atoms' orbitals, made orthogonal by Löwdin's method, and our own script averages over energy, so counts and shares are approximate.", "A shell's centre is the mean energy of the middle 80% of its filled states, over all its element's atoms, and its marks are the means around their 10% and 90% points. Its count includes its share of the bonds, so a formally empty shell has one too.", "Energies are from the Fermi level, and states are counted down to −12 eV, or −17 for Cr 3d. A shell may have gaps between its marks, so its centre is a mean and needn't be a level. Weight in a distant band can pull a mark far out, and the centre too.", "Densities of states are of both spins, and are converged to about 5%, except beside narrow peaks and in dips. Those at the Fermi level are averaged over about 0.1 eV, so beside a steep edge they take in its tail.", "The rest of the states lies in shells that aren't named, such as most elements' outer s, or in no orbital, as between the atoms. Most metals' empty p shells aren't projected on, so their neighbours' counts and shares take in part of that weight.", "These states are calculated without spin–orbit coupling, which would split Ir 5d and Pt 5d.", "The remaining notes are on the crystal's structure and ground state.", "r²SCAN puts the magnetic metals Cr, Fe and Co too low in energy beside many of their compounds, so one that has been made can seem unstable, most of all where that element is among its competing phases.", "r²SCAN can give a metal moments that are too large, or that the real one lacks, and can choose the wrong order.", "r²SCAN's large moments on Cr made several metals' volumes over 5% too large in our tests."], "structure": {"cell": {"a": 2.73, "b": 4.369, "c": 4.685}, "sites": [["Cr", "1a", 0, 0, 0], ["Cr", "1b", 0, 0.5, 0.3512], ["Ir", "1c", 0.5, 0, 0.4984], ["Pt", "1d", 0.5, 0.5, 0.8513]], "relaxed_in": "r²SCAN", "starting_structure": "a calculated one from the Alexandria database"}, "values": {"filled_shells": {"Cr 3d": {"electrons_per_atom": 4.9, "centre_eV": -2.15, "lower_mark_eV": -5.1, "upper_mark_eV": -0.6}, "Ir 5d": {"electrons_per_atom": 8.0, "centre_eV": -3.13, "lower_mark_eV": -5.5, "upper_mark_eV": -0.8}, "Pt 5d": {"electrons_per_atom": 8.9, "centre_eV": -4.21, "lower_mark_eV": -6.0, "upper_mark_eV": -1.7}}, "states_at_the_fermi_level_per_eV_per_atom": 0.69, "mean_states_per_eV_per_atom_in_ranges_from_the_fermi_level": {"−1.5 to 0 eV": 1.2, "−0.3 to 0 eV": 0.74, "0 to 0.3 eV": 0.74, "0 to 1.5 eV": 0.61}, "shares_at_the_fermi_level_percent": {"Cr 3d": 52, "Ir 5d": 17, "Pt 5d": 13, "the rest": 18}, "states_at_the_fermi_level_per_eV_per_atom_of_its_element": {"Cr 3d": 0.72, "Ir 5d": 0.46, "Pt 5d": 0.35}}, "ground_state": {"method": "r²SCAN", "program": "our DFT code", "energy_above_hull_meV_per_atom": 63, "magnetic_order": "antiferromagnetic"}, "notes_on_the_results": {"notes": ["Within 1.5 eV of the Fermi level the density of states, per eV and atom and averaged over about 0.1 eV, is highest (1.66) at −0.80 eV. Within 1.5 eV of the Fermi level it is lowest (0.26) at +1.10 eV."]}, "run_times": {"this_property": ["Our DFT code, r²SCAN single point with density of states (8 atoms, 8×8×8 k-mesh, 2,940-point k-mesh for the density of states, spin-polarised): 57 s on 16 vCPUs (AMD EPYC)."]}}